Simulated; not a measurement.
{"formula": "Rb3KIn2I6", "space_group": "C2/m", "property": "Bader charges", "method": {"name": "r²SCAN+rVV10, with Bader's analysis of the density", "program": "our DFT code", "known_error": "In our tests on over 100 crystals, our DFT code's and VASP's mean charges of an element differed by 0.01 e in the median, and by about 0.3 e at most, in perchlorates, where our DFT code's match a calculation with all the electrons."}, "notes": ["Sites are numbered by element in the order of the structure's list, and are given only where an element's atoms differ by 0.05 e or more.", "A Bader charge is not an oxidation state: in a salt it's usually smaller, and in an alloy it also counts how the atoms share the space.", "Our own script averages the atoms' charges, and gives any maximum of the density on a bond between two like atoms of a non-metal or metalloid to those atoms.", "The values leave out spin–orbit coupling.", "The remaining notes are on the crystal's structure and ground state.", "The gap of a halide in r²SCAN+rVV10 is typically 25 to 35% too narrow, by our tests."], "values": {"mean_charges_e": {"Rb": 0.82, "K": 0.83, "In": 0.64, "I": -0.76}, "charges_of_unlike_sites_e": {"I1": -0.76, "I2": -0.73, "I3": -0.79}, "mean_basin_volumes_Å3": {"Rb": 30.4, "K": 23.0, "In": 33.7, "I": 59.6}}, "structure": {"cell": {"a": 21.96, "b": 5.035, "c": 10.091, "beta": 103.19}, "sites": [["Rb", "2a", 0, 0, 0], ["Rb", "4i", 0.3328, 0, 0.6675], ["K", "2c", 0, 0, 0.5], ["In", "4i", 0.3332, 0, 0.1666], ["I", "4i", 0.1638, 0, 0.5905], ["I", "4i", 0.1696, 0, 0.0753], ["I", "4i", 0.4969, 0, 0.2565]], "relaxed_in": "r²SCAN+rVV10", "starting_structure": "a calculated one from the Alexandria database"}, "ground_state": {"method": "r²SCAN+rVV10", "program": "our DFT code", "energy_above_hull_meV_per_atom": 31, "magnetic_order": "none"}, "run_times": {"this_property": ["Our DFT code, r²SCAN+rVV10 single point with Bader charges (12 atoms, 80 k-points): 20 s on 16 vCPUs (Intel Xeon)."]}}